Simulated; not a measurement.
{"formula": "NdGaO3", "space_group": "Pnma", "property": "sound speeds, the Debye temperature, and rough estimates of the thermal conductivity", "method": {"name": "Christoffel's equation for sound, starting from the crystal as relaxed in LAK", "program": "VASP 6.6.1", "run_in": "LAK", "by_quantity": ["Debye temperature, longitudinal speed of sound, transverse speed of sound: LAK, from the elastic constants"], "in_general": "The elastic constants, from strained cells in the ground state's own method, give the speeds and the Debye temperature. Cahill's model gives the conductivity of a glass, and Slack's formula a rough one for the crystal, with no scattering calculated and the anharmonicity guessed from Poisson's ratio. In our test on 51 measured crystals, with r²SCAN's elastic constants, Slack's was typically off by a factor of 2.6, either way. The ground state's own program gives the stresses. Our own scripts fit the elastic constants to them, and apply the published formulas.", "caveats": ["Our PAW files hold the 4f electrons of Nd in the core, as those of a trivalent ion, so its 4f moments and levels are left out unless a method treats that shell by name."]}, "values": {"longitudinal_sound_speed_of_a_polycrystal_in_km/s": 6.35, "shear_sound_speed_of_a_polycrystal_in_km/s": 3.45, "Debye_mean_of_the_sound_speeds_in_km/s": 3.83, "highest_sound_speed_in_any_direction_in_km/s": 6.78, "lowest_sound_speed_in_any_direction_in_km/s": 3.04, "acoustic_impedance_of_a_polycrystal_in_MRayl": 46.4, "Debye_temperature_from_the_elastic_constants_in_K": 499, "least_lattice_thermal_conductivity_at_300_K_by_Cahill's_model_in_W/(m_K)": 1.18, "lattice_thermal_conductivity_at_300_K_by_Slack's_formula_in_W/(m_K)": 7.1}, "structure": {"cell": {"a": 5.576, "b": 7.802, "c": 5.481}, "sites": [["Nd", "4c", 0.045, 0.25, 0.4893], ["Ga", "4a", 0, 0, 0], ["O", "4c", 0.4802, 0.25, 0.5827], ["O", "8d", 0.2097, 0.5441, 0.7106]], "relaxed_in": "LAK", "starting_structure": "a measured one from the Crystallography Open Database"}, "notes_on_the_results": {"notes": ["Sound, from the elastic constants by VASP's LAK: in a polycrystal 6.35 km/s lengthwise and 3.45 in shear, from a bulk modulus of 179 GPa, a shear modulus of 86.8 GPa and a density of 7.30 g/cm³. Its acoustic impedance is 46.4 MRayl.", "The three waves' speeds in km/s are 5.69, 3.98 and 3.16 along a; 6.22, 3.98 and 3.83 along b; 6.66, 3.83 and 3.16 along c. Over all directions they range from 3.04 to 6.78.", "Debye temperature: 499 K, from a mean speed of 3.83 km/s, which is over the single crystal's directions and weights the slowest waves most.", "Cahill's model gives 1.18 W/(m K) at 300 K for the conductivity that its lattice would have as a glass, which is roughly the least that it could have.", "Slack's formula gives 7.1 W/(m K) at 300 K, for 20 atoms in the primitive cell and a Grüneisen parameter of 1.72, which is only guessed from Poisson's ratio, 0.29. No scattering of phonons was calculated."]}, "run_times": {"this_calculation": ["The learned potential PET-OMat, finite-difference Hessian to precondition DFT's relaxation, 7 runs (20 atoms): 11 to 19 s each on 4 vCPUs (Intel Xeon), summing to 91 s.", "VASP, LAK relaxation in a fixed cell for the elastic constants, 7 runs (20 atoms, 72 k-points): from 8.2 min (2 steps) to 15 min (3 steps) on 16 vCPUs (AMD EPYC), summing to 74 min.", "Together these used 20 vCPU-hours."]}}